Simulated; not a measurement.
{"formula": "Ba2RuO5", "space_group": "P4/mmm", "property": "a calculation that gave no result", "of": {"calculation": "magnetocrystalline anisotropy", "settings": {"functional": "r2SCAN", "self-consistent": false}}, "method": {"name": "magnetocrystalline anisotropy, for the crystal as relaxed in r²SCAN", "program": "dft"}, "notes": ["The remaining notes are on the crystal's structure and ground state.", "Without a U, r²SCAN can turn an insulating oxide or halide with moments into a metal.", "r²SCAN can give a metal moments that are too large, or that the real one lacks, and can choose the wrong order."], "caution": "The crystal's structure or ground state is in some doubt; see the notes after the results.", "structure": {"cell": {"a": 5.884, "c": 3.845}, "sites": [["Ba", "2e", 0, 0.5, 0.5], ["Ru", "1a", 0, 0, 0], ["O", "1b", 0, 0, 0.5], ["O", "4j", 0.2277, 0.2277, 0]], "relaxed_in": "r²SCAN", "starting_structure": "a calculated one from the Open Quantum Materials Database"}, "ground_state": {"method": "r²SCAN", "program": "dft", "energy_above_hull_meV_per_atom": 72, "magnetic_order": "antiferromagnetic"}, "notes_on_the_results": {"notes": ["The anisotropy is not settled, since the spins' response to spin–orbit coupling could not be solved.", "The remaining notes are on the crystal's structure and ground state.", "The ground state leaves out spin–orbit coupling, which is strong on Ru, and can change or remove the moments, and with them the order and any gap."]}, "run_times": {"this_calculation": ["r²SCAN single point with force-theorem magnetic anisotropy, stopped by an error (16 atoms, 192 k-points, spin-polarised): 70 s on 16 vCPUs (AMD EPYC)."]}}